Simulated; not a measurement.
{"formula": "HgSnSe", "space_group": "Cmme", "property": "plasma frequency and Fermi velocity", "method": {"name": "r²SCAN+rVV10", "program": "The DFT code and BoltzTraP2 26.3.1", "known_error": "In our tests on 28 metals, its plasma frequencies missed the measured ones by 13% in the median and were mostly too high, most of all in the magnets Fe and FeSn, at 1.7 and 2.6 times the measured."}, "notes": ["BoltzTraP2 interpolated the bands from 892 irreducible k-points. The sums over the Fermi surface are at 300 K, without spin–orbit coupling. The plasma frequency is Drude's, unscreened. All electrons are taken to have one mean free path λ, which isn't calculated. Correlations that make electrons heavier are left out."], "values": {"plasma_frequency_eV": 3.35, "rms_fermi_velocity_1e5_m_per_s": 9.46, "resistivity_times_mean_free_path_1e-16_ohm_m2": 44.9, "lowest_plasma_frequency_eV": 2.9, "highest_plasma_frequency_eV": 3.97, "resistivity_times_mean_free_path_along_best_axis_1e-16_ohm_m2": 32.8, "resistivity_times_mean_free_path_along_worst_axis_1e-16_ohm_m2": 55.4}, "structure": {"cell": {"a": 5.914, "b": 6.014, "c": 8.958}, "sites": [["Hg", "4c", 0, 0, 0], ["Sn", "4g", 0, 0.25, 0.3358], ["Se", "4g", 0, 0.25, 0.6444]], "relaxed_in": "r²SCAN+rVV10", "starting_structure": "a calculated one from the Alexandria database"}, "ground_state": {"method": "r²SCAN+rVV10", "program": "dft", "energy_above_hull_meV_per_atom": 43, "magnetic_order": "none"}, "notes_on_the_results": {"notes": ["The plasma frequency is 3.97 eV along a, 3.08 along b and 2.90 along c, with a root mean square of 3.35.", "The resistivity times λ is 32.8 × 10⁻¹⁶ Ω m² along a, 54.9 along c and 55.4 along b, with a harmonic mean of 44.9.", "The remaining notes are on the crystal's structure and ground state.", "The crystal's relaxation began in space group C2/m with 6 atoms in the primitive cell, and ended within 0.03 Å of the higher symmetry of space group Cmme."]}, "run_times": {"this_property": ["r²SCAN+rVV10 single point with band energies, 5 runs (6 atoms, 300 k-points): from 7 s (bands at 140 k-points) to 19 s (bands at 320 k-points) on 16 vCPUs (AMD EPYC), summing to 69 s.", "BoltzTraP2, band interpolation and Boltzmann transport, 3 runs (6 atoms, 3 bands): from 9 s (140 irreducible k-points) to 10 s (892 irreducible k-points) on 4 vCPUs (AMD EPYC), summing to 28 s.", "Together these used 20 vCPU-minutes."]}}